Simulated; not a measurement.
{"formula": "Cu(BF4)F", "space_group": "C2/c", "property": "magnetic ground state among collinear orders", "method": {"name": "r²SCAN+U (U = 3 eV on Cu)", "program": "dft", "known_error": "It can choose the wrong order, or give one to a crystal that really has none, and on three antiferromagnets of divalent Cu in our tests, r²SCAN with a U made the strongest coupling 1.3 to 1.9 times the measured one. Its competing phases and elements may have used one too. Put on one zero, their energies agreed within 0.13 meV per atom in nine of ten, but about one magnetic run in fifty ended in another state."}, "notes": ["The moments are spins alone, and a site's is that within a sphere whose radius is about 0.4 of its atom's shortest bond.", "In our tests on five chlorides and bromides, the gap in r²SCAN with a U was up to 1.5 eV too narrow. We have tested no fluoride, whose gap may be several eV too narrow."], "caution": "Some of these results are doubtful; see the notes after them.", "values": {"magnetic_order": "antiferromagnetic", "kind_of_order_is_decided_in_this_method": true, "net_moment_μB_per_formula_unit": 0.0, "site_moments_μB": {"Cu": [0.8, -0.8]}, "list_of_orders": [{"order": "spins opposed in all of the Cu–Cu pairs at 3.42 Å and all at 5.28 Å", "energy_meV_per_magnetic_atom": -12.2}, {"order": "spins opposed in all of the Cu–Cu pairs at 3.42 Å and half at 5.28 Å", "energy_meV_per_magnetic_atom": -12.1}, {"order": "the ground state's order (spins opposed in all of the Cu–Cu pairs at 3.42 Å and none at 5.28 Å)", "energy_meV_per_magnetic_atom": -12.0}, {"order": "spins opposed in half of the Cu–Cu pairs at 3.42 Å and all at 5.28 Å", "energy_meV_per_magnetic_atom": -6.0}, {"order": "parallel spins", "energy_meV_per_magnetic_atom": 0}]}, "structure": {"cell": {"a": 6.851, "b": 8.025, "c": 6.832, "beta": 115.12}, "sites": [["Cu", "4a", 0, 0, 0], ["B", "4e", 0, 0.3356, 0.25], ["F", "4e", 0, 0.9122, 0.25], ["F", "8f", 0.0909, 0.2331, 0.1426], ["F", "8f", 0.1609, 0.4345, 0.4006]], "relaxed_in": "r²SCAN+U (U = 3 eV on Cu)", "starting_structure": "a calculated one from the Alexandria database"}, "ground_state": {"method": "r²SCAN+U", "program": "dft", "energy_above_hull_meV_per_atom": 0}, "notes_on_the_results": {"notes": ["By their coarse meshes of k-points, the list's energies can be several meV off.", "Learned potentials relaxed some other structures of this formula and put them higher, and DFT didn't calculate them, so one may still be lower.", "Spins are opposed in all of the Cu–Cu pairs at 3.42 Å. The spins form alternating (001) layers, 3.1 Å apart.", "This is the lowest state found from ten collinear starts. The list's distances and energies, per Cu, are from rougher runs with fewer k-points, on the structure relaxed from parallel spins. With the full k-points, and relaxed only where that promised a gain, this state lies 12.1 meV per Cu below parallel spins. Relaxing this order promised next to no gain, so its structure is the one to which the parallel start relaxed. The order that is lowest in the list has no final run to set against this one, so the pattern of the opposed spins is in doubt. The list leaves out further states, from −5.9 up.", "The electrons with a U may settle in several states, and this is the lowest that a search found in this cell."]}}